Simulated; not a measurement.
{"formula": "Mg2Cr3TiS8", "space_group": "R-3m", "property": "infrared spectrum", "method": {"name": "r²SCAN, from the harmonic vibrations at Γ and the Born charges, with those charges from Berry phases, and with the electronic permittivity in HSE06", "program": "dft", "known_error": "In our tests of r²SCAN on 200 measured infrared and Raman lines of 41 crystals, half of the frequencies were within 1.6% and nine in ten within 7%, soft ones worst, but no intensity was compared with a measurement; none of those tests was on a magnet."}, "notes": ["In our tests HSE06's electronic permittivity was 5% below the measured one in MnO, and 7 to 25% below PBEsol+U's in four oxides.", "By symmetry, the optical modes are 4A1g + 5Eg, seen in Raman spectra alone; 6A2u + 8Eu, seen in infrared spectra alone; and 2A1u + A2g, seen in neither.", "Only a few kinds of bond are examined in naming a mode's motion, so it may also stretch others.", "The lines are at their harmonic, transverse frequencies. Stability away from Γ wasn't calculated. Intensities are areas, averaged over directions and for a mole of the formula as it's written. A relative one has the largest as 100, and is null where symmetry forbids the line. Brackets give the direction of the field that is absorbed. Only the main shares of the kinetic energy are given.", "The remaining notes are on the crystal's structure and ground state.", "r²SCAN can choose the wrong magnetic order, or give one to a crystal that really has none."], "caution": "The crystal's structure or ground state is in some doubt; see the notes after the results.", "values": {"infrared_active_lines": 14, "strongest_line_cm-1": 292, "its_intensity_km_per_mol": 1523, "total_intensity_km_per_mol": 5487, "highest_polar_longitudinal_frequency_cm-1": 415, "lines": [{"frequency_cm-1": 125, "symmetry": "Eu (⊥ c)", "relative_intensity": 0, "raman_active": false, "kinetic_energy": "S 40%, Ti 33%, Cr 27%"}, {"frequency_cm-1": 126, "symmetry": "A1u", "relative_intensity": null, "raman_active": false, "kinetic_energy": "Cr 52%, S 48%"}, {"frequency_cm-1": 136, "symmetry": "Eu (⊥ c)", "relative_intensity": 11, "raman_active": false, "kinetic_energy": "S 41%, Cr 32%, Mg 21%"}, {"frequency_cm-1": 142, "symmetry": "A2u (∥ c)", "relative_intensity": 0, "raman_active": false, "kinetic_energy": "S 35%, Ti 28%, Mg 27%"}, {"frequency_cm-1": 184, "symmetry": "A1g", "relative_intensity": null, "raman_active": true, "kinetic_energy": "Mg 54%, S 46%"}, {"frequency_cm-1": 184, "symmetry": "Eu (⊥ c)", "relative_intensity": 0, "raman_active": false, "kinetic_energy": "Cr 54%, S 26%, Ti 15%"}, {"frequency_cm-1": 184, "symmetry": "Eg", "relative_intensity": null, "raman_active": true, "kinetic_energy": "Mg 51%, S 49%"}, {"frequency_cm-1": 223, "symmetry": "A2g", "relative_intensity": null, "raman_active": false, "kinetic_energy": "S 100%", "motion": "stretches Cr–S"}, {"frequency_cm-1": 224, "symmetry": "Eg", "relative_intensity": null, "raman_active": true, "kinetic_energy": "S 97%"}, {"frequency_cm-1": 238, "symmetry": "Eg", "relative_intensity": null, "raman_active": true, "kinetic_energy": "S 100%"}, {"frequency_cm-1": 276, "symmetry": "Eu (⊥ c)", "relative_intensity": 5, "raman_active": false, "kinetic_energy": "S 56%, Cr 32%", "motion": "stretches Cr–S"}, {"frequency_cm-1": 280, "symmetry": "Eg", "relative_intensity": null, "raman_active": true, "kinetic_energy": "S 94%", "motion": "stretches Cr–S"}, {"frequency_cm-1": 282, "symmetry": "A2u (∥ c)", "relative_intensity": 65, "raman_active": false, "kinetic_energy": "S 45%, Ti 42%"}, {"frequency_cm-1": 285, "symmetry": "A1u", "relative_intensity": null, "raman_active": false, "kinetic_energy": "S 52%, Cr 48%", "motion": "stretches Cr–S"}, {"frequency_cm-1": 287, "symmetry": "Eu (⊥ c)", "relative_intensity": 3, "raman_active": false, "kinetic_energy": "S 73%, Cr 24%", "motion": "stretches Cr–S"}, {"frequency_cm-1": 291, "symmetry": "A1g", "relative_intensity": null, "raman_active": true, "kinetic_energy": "S 93%"}, {"frequency_cm-1": 292, "symmetry": "Eu (⊥ c)", "relative_intensity": 100, "raman_active": false, "kinetic_energy": "Cr 49%, S 44%", "motion": "stretches Cr–S"}, {"frequency_cm-1": 292, "symmetry": "A2u (∥ c)", "relative_intensity": 3, "raman_active": false, "kinetic_energy": "Cr 70%, S 20%", "motion": "stretches Cr–S"}, {"frequency_cm-1": 296, "symmetry": "A2u (∥ c)", "relative_intensity": 27, "raman_active": false, "kinetic_energy": "Cr 52%, Mg 36%"}, {"frequency_cm-1": 307, "symmetry": "Eu (⊥ c)", "relative_intensity": 38, "raman_active": false, "kinetic_energy": "Cr 41%, Mg 38%"}, {"frequency_cm-1": 359, "symmetry": "A2u (∥ c)", "relative_intensity": 13, "raman_active": false, "kinetic_energy": "S 78%", "motion": "stretches Cr–S"}, {"frequency_cm-1": 367, "symmetry": "A1g", "relative_intensity": null, "raman_active": true, "kinetic_energy": "S 69%, Mg 31%", "motion": "stretches Mg–S"}, {"frequency_cm-1": 376, "symmetry": "A2u (∥ c)", "relative_intensity": 21, "raman_active": false, "kinetic_energy": "S 69%, Mg 15%", "motion": "stretches Mg–S and Cr–S"}, {"frequency_cm-1": 381, "symmetry": "A1g", "relative_intensity": null, "raman_active": true, "kinetic_energy": "S 92%", "motion": "stretches Mg–S"}, {"frequency_cm-1": 383, "symmetry": "Eg", "relative_intensity": null, "raman_active": true, "kinetic_energy": "S 60%, Mg 40%", "motion": "stretches Mg–S"}, {"frequency_cm-1": 383, "symmetry": "Eu (⊥ c)", "relative_intensity": 72, "raman_active": false, "kinetic_energy": "S 63%, Mg 22%", "motion": "stretches Mg–S"}]}, "structure": {"cell": {"a": 7.256, "c": 17.653}, "sites": [["Mg", "6c", 0, 0, 0.3759], ["Cr", "9d", 0.5, 0, 0.5], ["Ti", "3a", 0, 0, 0], ["S", "6c", 0, 0, 0.2376], ["S", "18h", 0.1523, 0.8477, 0.0893]], "relaxed_in": "r²SCAN", "starting_structure": "a calculated one from the Materials Project"}, "ground_state": {"method": "r²SCAN", "program": "dft", "energy_above_hull_meV_per_atom": 27, "magnetic_order": "ferromagnetic"}, "notes_on_the_results": {"notes": ["The Born charges, as means over directions and each element's atoms, are 2.22 for Mg, 2.30 for Cr, 3.19 for Ti and −1.82 for S. A line's dipole needn't follow from the mean Born charges, since their principal values run from 1.53 to 3.84 for Cr, from 2.17 to 5.23 for Ti and from −2.08 to −1.44 for S.", "The remaining notes are on the crystal's structure and ground state.", "Without a U, the gap in r²SCAN of a compound with moments on an open d shell can be several times too narrow."]}, "run_times": {"this_property": ["r²SCAN finite-difference Γ-point phonons with their ground state (14 atoms, 5×5×5 k-mesh, spin-polarised): 2.4 min on 16 vCPUs (AMD EPYC).", "r²SCAN single point with Berry-phase polarisation (14 atoms, 5×5×5 k-mesh, spin-polarised): 20 s on 4 vCPUs (Intel Xeon).", "r²SCAN single point with Berry-phase polarisation, 11 runs (14 atoms, 5×5×5 k-mesh, spin-polarised): 11 to 37 s each on 16 vCPUs, summing to 3.9 min.", "HSE06 single point (14 atoms, 3×3×3 k-mesh, spin-polarised): 34 s on 16 vCPUs (Intel Xeon).", "HSE06 DFPT permittivity and Born charges with their ground state (14 atoms, 3×3×3 k-mesh, further k-points of its own for the field's response, spin-polarised): 9.2 min on 32 vCPUs (AMD EPYC).", "Together these used 6.7 vCPU-hours."]}}